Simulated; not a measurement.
{"material": "amorphous Si₀.₇B₀.₃O₁.₃₅N₀.₃₄ on GaAs", "family": "amorphous insulators on silicon, germanium and other cubic channels", "design": {"channel": "GaAs", "host": "Si", "guest": "B", "share": 0.3, "nitrogen": 0.2}, "what": "one cell of amorphous Si₀.₇B₀.₃O₁.₃₅N₀.₃₄", "formula": "B14N16O63Si33", "method": "Quenched from the melt with the learned potential PET-MAD, which also gave the vibrations, and relaxed with its cell in r²SCAN (our DFT code). The gap with vibrations is from one snapshot, so its difference from the gap at rest is noisy. A gap is at Γ. It passes over one filled level for every 20 anions, and up to as many empty ones that are spread over fewer than ten atoms. The optical permittivity is from r²SCAN in VASP.", "check_against_measurements": {"summary": "This method failed its check, against internal photoemission from one group on 12 channels and photoemission from seven groups on silicon. Between channels, a change in the insulator's conduction edge over the channel's valence edge was 0.68 eV off (root mean square), where 0.5 was allowed and predicting no change gives 0.70. A change of insulator was 0.69 eV off for electrons, against 0.64, and 0.87 for holes, against 0.92. Without silica, both were about twice as far off as predicting no change. Against internal photoemission, the conduction edges of insulators other than silica lay 0.5 eV too low on silicon, on average, and 0.5 eV too high on germanium. Barriers for holes were 0.7 eV too high on average, and Al₂O₃'s and HfO₂'s on silicon 0.9 to 2.3 eV too high. Nine of the alloy channels weren't compared, SiGe among them. The channel's gap, which the barrier for electrons subtracts, is unchecked, as are the density, the permittivity and the bonds.", "properties": {}}, "caveats": ["By our own rule, a cell is partly crystallised if its cations' strongest Bragg peak is over half a perfect crystal's. Glassy ones have 0.15 to 0.4 of it, and some lie between.", "The hybrid's gaps of these glasses can miss those of real films by about 2 eV either way. Silica's is 9.9 eV against a measured 8.9 (Afanas'ev and Stesmans, 2000)."], "quench_ps": 13.8, "partly_crystallised": false, "density_g_cm3": 2.149, "optical_permittivity_zz": 2.391, "gap_ev": {"r2scan": 4.539, "hse06": 5.486, "dielectric_dependent_pbe0": 7.757, "dielectric_dependent_pbe0_with_vibrations": 7.589}, "cations": {"B": {"anions_around": 2.929, "median_bond_angstrom": 1.372}, "Si": {"anions_around": 3.939, "median_bond_angstrom": 1.634}}, "largest_force_left_ev_angstrom": 0.027, "structure_from_learned_potential": {"lattice_angstrom": [[12.124, 0.0, 0.0], [0.0, 12.124, 0.0], [0.0, 0.0, 12.124]], "sites_fractional": [["O", 0.6393, 0.9444, 0.5466], ["N", 0.1863, 0.8036, 0.2049], ["O", 0.7483, 0.2049, 0.8267], ["O", 0.7541, 0.7272, 0.2717], ["Si", 0.6733, 0.8292, 0.775], ["Si", 0.1043, 0.4467, 0.3935], ["O", 0.9061, 0.3523, 0.1429], ["Si", 0.6473, 0.4549, 0.7032], ["B", 0.7372, 0.6733, 0.9672], ["O", 0.9862, 0.5084, 0.725], ["O", 0.6089, 0.3268, 0.4358], ["O", 0.5324, 0.2234, 0.8646], ["Si", 0.3352, 0.5164, 0.0994], ["B", 0.2613, 0.7169, 0.4131], ["O", 0.3396, 0.1928, 0.895], ["B", 0.4414, 0.2319, 0.9321], ["O", 0.8773, 0.5638, 0.1688], ["O", 0.0952, 0.2751, 0.0733], ["N", 0.3251, 0.0075, 0.2391], ["B", 0.0695, 0.1001, 0.8198], ["O", 0.2925, 0.979, 0.8612], ["O", 0.6964, 0.0437, 0.2019], ["O", 0.6794, 0.3687, 0.9601], ["Si", 0.6539, 0.0386, 0.0754], ["O", 0.4343, 0.8598, 0.5838], ["O", 0.5742, 0.3689, 0.2138], ["B", 0.2653, 0.5389, 0.9069], ["O", 0.1216, 0.1022, 0.922], ["N", 0.3327, 0.2441, 0.3616], ["O", 0.5473, 0.9531, 0.2938], ["O", 0.7329, 0.9396, 0.3566], ["B", 0.568, 0.6561, 0.6496], ["Si", 0.8988, 0.9511, 0.7833], ["O", 0.4064, 0.3332, 0.5515], ["O", 0.4693, 0.4949, 0.0575], ["N", 0.8122, 0.7314, 0.0495], ["B", 0.7737, 0.5162, 0.3733], ["Si", 0.2116, 0.7242, 0.8094], ["O", 0.6674, 0.1585, 0.0214], ["O", 0.8784, 0.7061, 0.708], ["N", 0.9493, 0.0839, 0.8028], ["O", 0.4586, 0.2771, 0.0336], ["Si", 0.5388, 0.2939, 0.5451], ["O", 0.2604, 0.2012, 0.1476], ["Si", 0.9008, 0.4124, 0.6857], ["O", 0.2539, 0.944, 0.0458], ["N", 0.7092, 0.7635, 0.8913], ["O", 0.7708, 0.9235, 0.7522], ["Si", 0.7991, 0.8465, 0.9685], ["O", 0.0569, 0.3335, 0.4457], ["Si", 0.0849, 0.7609, 0.2862], ["O", 0.0419, 0.4699, 0.2767], ["Si", 0.2165, 0.9388, 0.1735], ["O", 0.3289, 0.7349, 0.3279], ["Si", 0.8487, 0.6935, 0.1781], ["Si", 0.9422, 0.0968, 0.4698], ["O", 0.2713, 0.7804, 0.7056], ["O", 0.6041, 0.3386, 0.6524], ["O", 0.2346, 0.4465, 0.377], ["O", 0.2809, 0.1407, 0.5605], ["O", 0.9316, 0.2962, 0.7432], ["N", 0.1391, 0.7134, 0.4027], ["O", 0.9151, 0.2529, 0.951], ["Si", 0.9621, 0.2535, 0.0738], ["Si", 0.3352, 0.1556, 0.2495], ["N", 0.631, 0.7564, 0.6592], ["O", 0.0804, 0.5403, 0.4854], ["Si", 0.9222, 0.7904, 0.6071], ["Si", 0.3655, 0.7485, 0.6167], ["O", 0.7115, 0.5641, 0.9707], ["N", 0.9486, 0.7487, 0.2739], ["O", 0.467, 0.1475, 0.2201], ["Si", 0.5582, 0.8784, 0.6288], ["Si", 0.2467, 0.105, 0.8604], ["O", 0.8316, 0.6026, 0.4217], ["B", 0.2816, 0.7184, 0.2212], ["Si", 0.3706, 0.2141, 0.4953], ["Si", 0.4733, 0.377, 0.1229], ["N", 0.3486, 0.4008, 0.1879], ["O", 0.9639, 0.8981, 0.6776], ["O", 0.9075, 0.3992, 0.5545], ["O", 0.5663, 0.9164, 0.7596], ["O", 0.9468, 0.0584, 0.3398], ["O", 0.8333, 0.4293, 0.3307], ["O", 0.4513, 0.4524, 0.3715], ["B", 0.6574, 0.9792, 0.2854], ["Si", 0.016, 0.095, 0.2338], ["O", 0.2254, 0.8014, 0.9163], ["Si", 0.7579, 0.9348, 0.486], ["Si", 0.8822, 0.2071, 0.8305], ["O", 0.4543, 0.6581, 0.6589], ["N", 0.161, 0.1188, 0.7425], ["O", 0.5254, 0.9928, 0.0832], ["Si", 0.1602, 0.1126, 0.6049], ["O", 0.6007, 0.4851, 0.8253], ["N", 0.0622, 0.0767, 0.5285], ["N", 0.8397, 0.8147, 0.4928], ["O", 0.8374, 0.0325, 0.5256], ["N", 0.0305, 0.7014, 0.5828], ["O", 0.9096, 0.8866, 0.9029], ["O", 0.7343, 0.9532, 0.0124], ["O", 0.0986, 0.2002, 0.2546], ["Si", 0.9973, 0.6392, 0.7087], ["B", 0.1535, 0.2305, 0.1575], ["B", 0.0827, 0.6515, 0.4916], ["O", 0.6154, 0.5565, 0.6248], ["Si", 0.9177, 0.4515, 0.2286], ["N", 0.2539, 0.4774, 0.9916], ["O", 0.9369, 0.1349, 0.1329], ["O", 0.4971, 0.1648, 0.5213], ["O", 0.7789, 0.4487, 0.7214], ["N", 0.3066, 0.6366, 0.1524], ["O", 0.3008, 0.6954, 0.5153], ["O", 0.8987, 0.2237, 0.4754], ["B", 0.2576, 0.9061, 0.9411], ["B", 0.6613, 0.4741, 0.9207], ["O", 0.6624, 0.518, 0.3614], ["O", 0.0969, 0.996, 0.1943], ["B", 0.9537, 0.3184, 0.4902], ["Si", 0.5764, 0.416, 0.341], ["Si", 0.466, 0.013, 0.2044], ["Si", 0.3417, 0.3877, 0.3252], ["Si", 0.6556, 0.2415, 0.9177], ["Si", 0.8399, 0.7295, 0.3779], ["O", 0.0836, 0.6895, 0.7974], ["O", 0.2764, 0.606, 0.8237]]}, "structure_after_r2scan": {"lattice_angstrom": [[12.089, -0.486, -0.027], [-0.486, 12.079, -0.325], [-0.027, -0.325, 12.254]], "sites_fractional": [["O", 0.6401, 0.9328, 0.5581], ["N", 0.1849, 0.7992, 0.1964], ["O", 0.7547, 0.2015, 0.841], ["O", 0.754, 0.7163, 0.271], ["Si", 0.6736, 0.8188, 0.7813], ["Si", 0.1005, 0.4611, 0.3904], ["O", 0.9182, 0.3542, 0.1471], ["Si", 0.6462, 0.4416, 0.714], ["B", 0.7394, 0.6757, 0.9701], ["O", 0.9838, 0.5192, 0.715], ["O", 0.605, 0.334, 0.439], ["O", 0.5413, 0.208, 0.8807], ["Si", 0.3417, 0.5165, 0.0956], ["B", 0.2595, 0.7158, 0.4017], ["O", 0.3455, 0.1911, 0.8993], ["B", 0.4491, 0.2288, 0.9412], ["O", 0.8817, 0.5694, 0.1601], ["O", 0.1093, 0.2806, 0.0853], ["N", 0.3239, 0.0074, 0.2306], ["B", 0.0707, 0.1082, 0.821], ["O", 0.281, 0.9762, 0.8533], ["O", 0.7029, 0.0374, 0.2105], ["O", 0.6895, 0.3682, 0.972], ["Si", 0.6617, 0.0385, 0.0842], ["O", 0.4359, 0.8421, 0.591], ["O", 0.5731, 0.3799, 0.2233], ["B", 0.2557, 0.5191, 0.9068], ["O", 0.1235, 0.1057, 0.9213], ["N", 0.3305, 0.247, 0.3567], ["O", 0.5395, 0.9565, 0.2939], ["O", 0.7186, 0.9281, 0.3601], ["B", 0.5634, 0.6371, 0.6475], ["Si", 0.9001, 0.9557, 0.7867], ["O", 0.4083, 0.3311, 0.5548], ["O", 0.4797, 0.5027, 0.068], ["N", 0.8162, 0.7412, 0.0529], ["B", 0.7779, 0.5229, 0.374], ["Si", 0.2096, 0.7088, 0.8079], ["O", 0.6795, 0.1606, 0.0375], ["O", 0.8729, 0.7097, 0.7001], ["N", 0.9502, 0.0929, 0.8039], ["O", 0.4668, 0.2823, 0.0408], ["Si", 0.5366, 0.29, 0.5433], ["O", 0.2699, 0.1959, 0.1422], ["Si", 0.8967, 0.4121, 0.687], ["O", 0.2424, 0.9449, 0.0362], ["N", 0.7122, 0.7603, 0.8955], ["O", 0.7718, 0.9182, 0.7573], ["Si", 0.8043, 0.8526, 0.9729], ["O", 0.0331, 0.35, 0.4273], ["Si", 0.0858, 0.7668, 0.2848], ["O", 0.0408, 0.4983, 0.2797], ["Si", 0.2113, 0.9351, 0.1634], ["O", 0.3245, 0.7289, 0.3147], ["Si", 0.8501, 0.6974, 0.1766], ["Si", 0.9313, 0.1107, 0.4611], ["O", 0.2753, 0.7427, 0.7003], ["O", 0.6049, 0.3215, 0.6549], ["O", 0.2288, 0.4446, 0.3734], ["O", 0.2711, 0.1399, 0.5515], ["O", 0.9311, 0.3057, 0.7501], ["N", 0.1379, 0.7248, 0.3995], ["O", 0.9336, 0.2587, 0.9564], ["Si", 0.9748, 0.2556, 0.0802], ["Si", 0.3402, 0.1554, 0.2445], ["N", 0.6256, 0.7429, 0.6644], ["O", 0.0918, 0.5535, 0.4895], ["Si", 0.9184, 0.7966, 0.6042], ["Si", 0.3653, 0.7235, 0.6067], ["O", 0.7141, 0.5652, 0.9751], ["N", 0.9486, 0.7622, 0.2745], ["O", 0.4741, 0.1516, 0.2245], ["Si", 0.5596, 0.8635, 0.6389], ["Si", 0.2463, 0.1037, 0.8586], ["O", 0.8474, 0.6101, 0.4187], ["B", 0.2788, 0.716, 0.2075], ["Si", 0.3634, 0.2144, 0.4872], ["Si", 0.4764, 0.3868, 0.1304], ["N", 0.3502, 0.4084, 0.1906], ["O", 0.9641, 0.9076, 0.6787], ["O", 0.8934, 0.3915, 0.5568], ["O", 0.5693, 0.9022, 0.77], ["O", 0.9536, 0.0551, 0.3378], ["O", 0.8261, 0.4377, 0.3188], ["O", 0.4497, 0.4571, 0.3817], ["B", 0.6527, 0.9747, 0.2892], ["Si", 0.0214, 0.0908, 0.2314], ["O", 0.2463, 0.7911, 0.9105], ["Si", 0.752, 0.9315, 0.4871], ["Si", 0.8889, 0.2139, 0.8367], ["O", 0.4496, 0.6314, 0.6342], ["N", 0.1628, 0.1226, 0.743], ["O", 0.5291, 0.9925, 0.0868], ["Si", 0.1517, 0.1277, 0.6071], ["O", 0.6002, 0.463, 0.8365], ["N", 0.0428, 0.1249, 0.5382], ["N", 0.8355, 0.8193, 0.4924], ["O", 0.8311, 0.0394, 0.5204], ["N", 0.0253, 0.7134, 0.5769], ["O", 0.9138, 0.8964, 0.9047], ["O", 0.7394, 0.9574, 0.0158], ["O", 0.1138, 0.1954, 0.2552], ["Si", 0.9911, 0.6502, 0.6993], ["B", 0.1668, 0.2292, 0.1596], ["B", 0.083, 0.6648, 0.4896], ["O", 0.6108, 0.5383, 0.6406], ["Si", 0.9185, 0.464, 0.2249], ["N", 0.2741, 0.4556, 0.9834], ["O", 0.9451, 0.1349, 0.134], ["O", 0.4853, 0.1622, 0.5055], ["O", 0.7785, 0.446, 0.7298], ["N", 0.3017, 0.6397, 0.1301], ["O", 0.3, 0.6844, 0.4973], ["O", 0.8764, 0.2273, 0.445], ["B", 0.2568, 0.9027, 0.9335], ["B", 0.6656, 0.4666, 0.9289], ["O", 0.6666, 0.5263, 0.3786], ["O", 0.0931, 0.9882, 0.1888], ["B", 0.9338, 0.3242, 0.4758], ["Si", 0.5735, 0.4234, 0.352], ["Si", 0.4668, 0.0156, 0.2047], ["Si", 0.3378, 0.3919, 0.3251], ["Si", 0.6652, 0.2361, 0.9335], ["Si", 0.8423, 0.7346, 0.375], ["O", 0.0773, 0.7062, 0.7916], ["O", 0.2387, 0.5819, 0.8262]]}, "run_times": ["r²SCAN and HSE06 on the channel's crystal in our DFT code (8 atoms): 46 s on 16 vCPUs (Intel Xeon).", "melt, quench and vibrations of the glass with PET-MAD, 6 runs (126 atoms): 1,902 to 2,313 s each on 4 vCPUs (AMD EPYC, Intel Xeon).", "r²SCAN relaxation of the glass in our DFT code, with no result: 1,329 s on 16 vCPUs (Intel Xeon).", "r²SCAN relaxation of the glass in our DFT code, 5 runs (126 atoms): 247 to 482 s each on 16 vCPUs (Intel Xeon).", "levels of the glass in our DFT code, once with HSE06 and twice with dielectric-dependent PBE0, 5 runs (126 atoms): 265 to 367 s each on 16 vCPUs (AMD EPYC, Intel Xeon).", "melt and quench of the insulator on the channel with PET-MAD, 10 runs (260 atoms): 509 to 1,192 s each on 16 vCPUs (AMD EPYC, Intel Xeon).", "r²SCAN relaxation of the stack in our DFT code, 10 runs (260 atoms): 270 to 664 s each on 16 vCPUs (Intel Xeon)."]}